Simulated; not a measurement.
{"formula": "C13H9NO5", "space_group": "P-1", "property": "band gap", "method": {"name": "HSE06, without phonons or spin–orbit coupling, but for the values that name the coupling", "program": "dft", "known_error": ""}, "notes": ["HSE06's band edges were sought on its k-mesh, at points where the ground state's bands lie at or near their edges, and where its own levels pointed to a narrower gap. So a place that symmetry doesn't fix is usually taken from those bands, and is only rough.", "Coordinates of k are in the reciprocal axes of the conventional cell."], "values": {"band_gap_eV": 3.6, "gap_type": "indirect", "valence_top_at": "zone-boundary point k = (0, 0.5, 0)", "conduction_bottom_at": "zone-boundary point k = (0.5, 0, 0.5)", "least_direct_gap_eV": 3.74, "least_direct_gap_at": "near k = (0.17, −0.33, 0.17)", "band_gap_with_spin_orbit_eV": 3.6}, "structure": {"cell": {"a": 7.291, "b": 7.618, "c": 10.062, "alpha": 77.92, "beta": 86.71, "gamma": 83.73}, "sites": [["C", "2i", 0.0962, 0.373, 0.2618], ["C", "2i", 0.1087, 0.2588, 0.3896], ["C", "2i", 0.1682, 0.5372, 0.246], ["C", "2i", 0.1742, 0.6827, 0.1247], ["C", "2i", 0.1901, 0.3088, 0.4967], ["C", "2i", 0.2473, 0.5884, 0.3531], ["C", "2i", 0.2354, 0.9724, 0.8473], ["C", "2i", 0.2601, 0.4756, 0.48], ["C", "2i", 0.2587, 0.0653, 0.9606], ["C", "2i", 0.2725, 0.9934, 0.0948], ["C", "2i", 0.3016, 0.772, 0.306], ["C", "2i", 0.2826, 0.2571, 0.9207], ["C", "2i", 0.3792, 0.7742, 0.7146], ["H", "2i", 0.0317, 0.3363, 0.1786], ["H", "2i", 0.0537, 0.1292, 0.4052], ["H", "2i", 0.1969, 0.2185, 0.5951], ["H", "2i", 0.2991, 0.0814, 0.162], ["H", "2i", 0.2701, 0.6846, 0.7308], ["H", "2i", 0.2987, 0.3234, 1.0069], ["H", "2i", 0.3203, 0.5139, 0.5643], ["H", "2i", 0.3604, 0.8763, 0.6218], ["H", "2i", 0.513, 0.6969, 0.7113], ["O", "2i", 0.1161, 0.6922, 0.0132], ["O", "2i", 0.1059, 0.0087, 0.7727], ["O", "2i", 0.2905, 0.3408, 0.8036], ["O", "2i", 0.3643, 0.8711, 0.3666], ["O", "2i", 0.3824, 0.8585, 0.8302], ["N", "2i", 0.2616, 0.8206, 0.1641]], "relaxed_in": "r²SCAN+rVV10", "starting_structure": "a measured one from the Crystallography Open Database"}, "ground_state": {"method": "r²SCAN+rVV10", "program": "dft", "energy_above_hull_meV_per_atom": 271, "band_gap_eV": 2.75, "magnetic_order": "none"}, "notes_on_the_results": {"notes": ["Spin–orbit coupling doesn't change the gap in r²SCAN on this structure, and so is taken not to change HSE06's.", "The remaining notes are on the crystal's structure and ground state.", "Its volume ends 7% smaller than in the measured structure from which it began. The calculation leaves out thermal and zero-point expansion."]}, "run_times": {"this_property": ["HSE06 single point with band energies (56 atoms, 18 k-points, bands at 6 k-points): 32 s on 32 vCPUs (Intel Xeon).", "r²SCAN single point, 2 runs (56 atoms): 11 s (18 k-points) and 32 s (75 k-points) on 16 vCPUs (Intel Xeon).", "r²SCAN single point with band energies, 2 runs (56 atoms, 18 k-points): 21 s (bands at 45 k-points) and 39 s (bands at 82 k-points) on 16 vCPUs (Intel Xeon).", "r²SCAN+SOC single point with band energies (56 atoms, 18 k-points, with a search for the band edges over many further k-points): 43 s on 16 vCPUs (Intel Xeon).", "Together these used 56 vCPU-minutes.", "Of these, the runs added for a study of the band edges with spin–orbit coupling (methods run: r²SCAN, r²SCAN+SOC) used 39 vCPU-minutes.", "A calculation may also rest on runs that weren't added for it."]}}